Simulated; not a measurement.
{"material": "amorphous SiO₂/largely crystalline HfO₂ with an oxide layer of 75% C and 25% Dy", "family": "dipole layers between amorphous silica and largely crystalline hafnia", "design": {"dopant": "Dy", "codopant": "C", "share": 75}, "added_cations_1e14_per_cm2": {"C": 5.44, "Dy": 1.81}, "method": "Learned potentials made this structure. NEP89 quenched the two films, and PET-MAD relaxed them, and then, with every mass set to 25 u, melted the middle of the stack at 5000 K, held it at 3200 K for 4.5 ps, cooled it to 1400 K in 9 ps and then to 100 K, and relaxed it. r²SCAN in our DFT code at 500 eV (PAW, Γ point, dipole correction) then relaxed it for up to 12 steps, towards 0.12 eV/Å. Atoms tagged 0 stayed where the potentials put them, and those tagged 2 moved as one body. The undoped stacks' and crystalline oxides' values were calculated beforehand in our DFT code, with the same PAW files. A threshold shift is the vacuum step of a blank, which is the same stack with a layer of HfO₂, less this stack's. The learned potential is poor for open 4f shells, so it melted Y in place of Dy, and only the DFT relaxation tells the two apart. There Dy is trivalent, with its 4f electrons held in the core, so their levels are left out of the gap. In trials with C alone, no chain of bonds joined the silica to the hafnia in 12 of 16 cells. The shift of such a cell is that of two separate faces with the oxide between them, and not of a bonded gate stack. About half of the carbon was free CO₂.", "check_against_measurements": "This method missed its check: for six elements, differences between mean shifts were 0.32 V off, where 0.25 was allowed and predicting no change gives 0.44. That supports a large change's direction, and not its size. The other quantities are unchecked. No measured shift was compared for C. Measured with Dy alone, in other stacks: about −0.25 V from a 1 nm cap, of which an unknown share reached the interface (Van Elshocht et al., Journal of Vacuum Science and Technology B 27, 209, 2009).", "limits": "There is no silicon channel, gate metal or fixed charge, and the layer was put at the interface by hand. The potentials have no explicit long-range electrostatics. PET-MAD's energies favour large dipoles more than r²SCAN's do, so it probably exaggerates differences between layers. The slab's free faces can set its gap. The melt's height is fixed by an assumed volume for each oxide, which the added thickness mostly repeats.", "note": "This is one small glass. Its step scatters from glass to glass by 0.6 to 1.2 V, depending on the layer, so only the mean of many is a prediction. A state's shares are as our DFT code divides it among the atoms, and another division would give other shares.", "caution": "Some of these results are doubtful; see the notes after them.", "zero_of_the_shifts": "The blank only adds HfO₂ to HfO₂, which should shift nothing, yet its vacuum step lies 0.26 ± 0.05 V from that of the stack with no layer, for an unknown cause. So the zero of these shifts is unsure by about that much, and those from the blank were mostly more negative than the measured ones.", "r2SCAN": {"vacuum_step_hafnia_less_silica_eV": -1.404, "slab_gap_eV": 4.241, "highest_filled_state_shares": {"O": 0.92, "Si": 0.01, "Hf": 0.04, "C": 0.0, "Dy": 0.03}, "lowest_empty_state_shares": {"O": 0.4, "Si": 0.0, "Hf": 0.6, "C": 0.0, "Dy": 0.0}, "threshold_shift_V": 0.066, "largest_force_left_eV_per_angstrom": 1.243, "dopants": {"C": {"effective_coordination_number": 2.27, "oxygen_bond_angstrom": 1.199, "share_of_its_oxygens_on_Si": 0.21, "share_of_its_oxygens_on_Hf": 0.14}, "Dy": {"effective_coordination_number": 3.51, "oxygen_bond_angstrom": 2.14, "share_of_its_oxygens_on_Si": 0.29, "share_of_its_oxygens_on_Hf": 0.71}}, "Si_O_Si_bridges": 45, "oxygens_on_one_Si": 6, "O_O_bonds": 0}, "structure_from_the_learned_potentials": {"cell_angstrom": [10.5, 10.5, 30.0], "elements": "O Si O O O O Si O O O Si O O O Si O O Si O Si O Si O O O Si O Si Si O Si Si O O O O Si O O O O O Si O O O O O Si Si Si Si O O O O O O O O Si O O Si Si Si O O Si O Si O Hf O O O Hf Hf Hf O O O Hf Hf O O O Hf Hf O O Hf O O O O Hf O O Hf Hf Hf O O O O O O Hf O Hf O O O O O Hf O Hf Hf O Hf O Hf O O O O O O Hf O Hf O O O O O Hf Hf O O O O O O C O O O O O O O O O O C O O Dy C C Dy O C C", "tags": "10101111011001011011101010001011110111000010000100101010010000010110110022222221112212211212111112211222112221112121212121212121221122121211121111111111111111111111111", "positions_angstrom": [[5.422, 3.303, 12.19], [9.276, 6.598, 8.733], [3.341, 0.472, 11.366], [2.996, 5.014, 5.016], [7.198, 1.651, 11.163], [6.252, 7.662, 10.736], [2.876, 8.678, 14.516], [8.866, 5.141, 12.576], [1.563, 6.036, 6.747], [8.635, 6.424, 10.216], [1.463, 3.754, 12.849], [9.256, 2.443, 7.301], [2.486, 1.594, 8.74], [0.073, 3.538, 13.765], [8.118, 1.306, 7.19], [7.805, 2.8, 13.388], [2.686, 6.9, 10.92], [5.619, 5.34, 8.287], [4.996, 1.352, 9.788], [3.529, 0.668, 9.734], [2.082, 7.917, 13.342], [3.418, 9.474, 7.27], [10.094, 7.041, 15.679], [8.483, 7.932, 8.215], [5.581, 0.992, 13.117], [4.455, 5.193, 5.719], [5.246, 6.572, 5.357], [1.819, 4.564, 6.083], [6.527, 2.201, 12.523], [4.248, 5.209, 7.377], [4.416, 10.495, 12.538], [1.199, 3.951, 10.052], [0.063, 7.192, 11.89], [0.105, 5.01, 10.543], [0.328, 7.123, 8.679], [4.096, 5.364, 12.24], [8.935, 3.97, 13.714], [2.71, 4.516, 9.958], [0.644, 3.569, 8.588], [4.739, 2.2, 7.433], [10.146, 8.079, 6.305], [4.772, 8.794, 6.694], [9.628, 5.953, 11.391], [6.522, 4.073, 7.768], [7.016, 1.912, 6.156], [3.622, 9.763, 8.873], [6.17, 6.789, 7.815], [6.619, 9.772, 10.144], [5.922, 2.996, 6.677], [5.887, 7.631, 6.441], [6.523, 0.896, 9.907], [8.675, 8.676, 6.789], [2.917, 3.286, 13.401], [8.685, 10.321, 6.838], [1.258, 3.001, 11.407], [0.257, 4.085, 5.98], [2.465, 3.141, 6.605], [3.633, 9.934, 13.827], [2.119, 8.528, 7.123], [7.323, 1.287, 8.604], [10.026, 3.853, 7.434], [3.101, 0.407, 6.537], [5.366, 3.873, 5.417], [3.697, 5.596, 10.688], [0.922, 7.451, 7.186], [4.37, 4.074, 13.18], [1.521, 5.371, 12.797], [9.201, 5.213, 7.834], [1.649, 6.882, 12.199], [5.059, 5.468, 9.8], [3.167, 1.871, 7.285], [7.318, 8.254, 5.951], [9.699, 2.446, 23.454], [8.344, 9.45, 24.915], [3.094, 5.946, 24.925], [8.344, 5.945, 24.916], [9.712, 5.945, 23.448], [7.042, 4.193, 24.554], [9.712, 9.447, 23.446], [7.014, 6.99, 19.591], [5.193, 5.827, 17.248], [7.134, 9.453, 20.742], [1.797, 7.695, 24.555], [7.049, 7.696, 24.546], [9.204, 5.873, 21.29], [8.286, 0.71, 22.964], [5.894, 2.448, 24.983], [8.137, 4.015, 20.851], [8.297, 7.839, 20.782], [3.036, 4.188, 22.974], [1.748, 6.211, 20.877], [1.789, 0.698, 24.562], [8.643, 4.477, 15.221], [1.931, 9.202, 20.339], [3.764, 7.18, 19.004], [9.322, 0.676, 19.209], [0.237, 9.68, 19.449], [0.642, 2.446, 24.984], [5.565, 4.194, 23.17], [3.181, 6.469, 16.927], [2.947, 4.35, 20.869], [4.46, 5.946, 23.452], [0.316, 4.193, 23.171], [5.904, 5.951, 24.974], [9.285, 4.239, 19.219], [9.425, 2.432, 21.3], [3.048, 7.698, 22.97], [5.564, 0.7, 23.17], [4.447, 2.447, 23.461], [1.181, 3.858, 20.153], [3.164, 0.557, 20.706], [4.231, 9.416, 21.374], [5.905, 9.444, 24.976], [1.685, 9.377, 15.503], [5.574, 7.698, 23.158], [6.372, 4.431, 20.106], [7.042, 0.699, 24.553], [6.951, 2.12, 20.488], [4.459, 9.448, 23.454], [0.025, 2.444, 19.227], [3.085, 2.449, 24.943], [3.163, 7.726, 20.828], [8.286, 4.187, 22.966], [5.36, 2.639, 19.284], [0.652, 5.95, 24.978], [9.668, 9.537, 21.298], [3.093, 9.449, 24.926], [3.914, 2.501, 21.29], [0.316, 0.7, 23.171], [3.034, 0.71, 22.975], [5.384, 5.974, 19.256], [0.392, 2.784, 17.401], [1.791, 4.193, 24.561], [8.336, 2.448, 24.934], [0.494, 1.204, 14.841], [0.326, 7.697, 23.161], [1.967, 8.207, 17.402], [8.299, 7.698, 22.961], [8.139, 0.594, 20.875], [0.223, 5.773, 19.636], [1.353, 1.033, 19.866], [0.652, 9.443, 24.977], [4.338, 5.966, 21.295], [9.903, 7.75, 19.434], [2.424, 5.158, 15.763], [0.572, 9.889, 17.356], [6.044, 8.816, 10.907], [9.708, 0.604, 12.221], [8.274, 7.63, 14.369], [9.711, 1.773, 10.224], [0.086, 10.042, 8.686], [6.152, 2.892, 17.554], [9.191, 10.272, 15.083], [1.144, 5.783, 17.932], [5.234, 9.238, 11.884], [1.156, 9.501, 10.661], [5.128, 4.305, 14.548], [9.704, 1.207, 11.233], [3.735, 7.735, 15.462], [4.326, 0.935, 19.222], [6.44, 4.372, 16.123], [0.62, 9.739, 9.664], [9.182, 7.352, 15.017], [0.481, 4.513, 16.227], [3.995, 4.227, 19.191], [1.422, 9.139, 16.772], [10.101, 0.484, 14.969]]}, "structure_after_r2SCAN": {"cell_angstrom": [10.5, 10.5, 30.0], "elements": "O Si O O O O Si O O O Si O O O Si O O Si O Si O Si O O O Si O Si Si O Si Si O O O O Si O O O O O Si O O O O O Si Si Si Si O O O O O O O O Si O O Si Si Si O O Si O Si O Hf O O O Hf Hf Hf O O O Hf Hf O O O Hf Hf O O Hf O O O O Hf O O Hf Hf Hf O O O O O O Hf O Hf O O O O O Hf O Hf Hf O Hf O Hf O O O O O O Hf O Hf O O O O O Hf Hf O O O O O O C O O O O O O O O O O C O O Dy C C Dy O C C", "tags": "10101111011001011011101010001011110111000010000100101010010000010110110022222221112212211212111112211222112221112121212121212121221122121211121111111111111111111111111", "positions_angstrom": [[5.349, 3.175, 12.16], [9.276, 6.598, 8.733], [3.228, 0.54, 11.321], [2.996, 5.014, 5.016], [7.248, 1.707, 11.135], [6.582, 7.728, 11.13], [2.823, 8.685, 14.418], [8.891, 4.899, 12.469], [1.563, 6.036, 6.747], [8.64, 6.336, 10.195], [1.398, 3.582, 12.82], [9.256, 2.443, 7.301], [2.486, 1.594, 8.74], [0.041, 3.254, 13.744], [8.118, 1.306, 7.19], [7.729, 2.711, 13.437], [2.603, 6.739, 10.937], [5.619, 5.34, 8.287], [5.03, 1.266, 9.81], [3.526, 0.67, 9.714], [2.083, 7.786, 13.317], [3.418, 9.474, 7.27], [10.137, 7.039, 15.246], [8.483, 7.932, 8.215], [5.612, 0.831, 12.982], [4.455, 5.193, 5.719], [5.246, 6.572, 5.357], [1.819, 4.564, 6.083], [6.506, 2.131, 12.499], [4.248, 5.209, 7.377], [4.34, 10.465, 12.411], [1.214, 3.902, 10.048], [-0.014, 7.066, 12.001], [0.21, 5.058, 10.498], [0.328, 7.123, 8.679], [4.066, 5.254, 12.257], [8.939, 3.808, 13.687], [2.768, 4.354, 9.979], [0.644, 3.569, 8.588], [4.739, 2.2, 7.433], [10.146, 8.079, 6.305], [4.772, 8.794, 6.694], [9.618, 5.842, 11.37], [6.522, 4.073, 7.768], [7.016, 1.912, 6.156], [3.622, 9.763, 8.873], [6.17, 6.789, 7.815], [6.762, 9.77, 10.251], [5.922, 2.996, 6.677], [5.887, 7.631, 6.441], [6.576, 0.874, 9.931], [8.675, 8.676, 6.789], [2.866, 3.12, 13.329], [8.685, 10.321, 6.838], [1.14, 2.91, 11.351], [0.257, 4.085, 5.98], [2.465, 3.141, 6.605], [3.559, 9.919, 13.69], [2.119, 8.528, 7.123], [7.323, 1.287, 8.604], [10.026, 3.853, 7.434], [3.101, 0.407, 6.537], [5.366, 3.873, 5.417], [3.681, 5.502, 10.705], [0.922, 7.451, 7.186], [4.309, 3.936, 13.165], [1.439, 5.207, 12.849], [9.201, 5.213, 7.834], [1.585, 6.727, 12.234], [5.051, 5.513, 9.806], [3.167, 1.871, 7.285], [7.318, 8.254, 5.951], [9.713, 2.516, 23.257], [8.358, 9.519, 24.718], [3.107, 6.015, 24.728], [8.357, 6.015, 24.719], [9.725, 6.014, 23.25], [7.056, 4.263, 24.357], [9.725, 9.516, 23.249], [7.066, 7.027, 19.396], [5.235, 5.86, 17.081], [7.171, 9.518, 20.544], [1.811, 7.765, 24.358], [7.062, 7.766, 24.349], [9.234, 5.925, 21.094], [8.299, 0.779, 22.767], [5.908, 2.517, 24.786], [8.161, 4.072, 20.65], [8.322, 7.905, 20.584], [3.049, 4.258, 22.776], [1.773, 6.279, 20.671], [1.803, 0.767, 24.365], [8.703, 4.472, 15.136], [1.963, 9.26, 20.11], [3.801, 7.254, 18.816], [9.343, 0.743, 19.006], [0.256, 9.734, 19.25], [0.655, 2.516, 24.787], [5.578, 4.263, 22.973], [3.195, 6.534, 16.804], [2.962, 4.42, 20.677], [4.473, 6.016, 23.255], [0.329, 4.263, 22.974], [5.917, 6.021, 24.777], [9.308, 4.288, 19.007], [9.443, 2.501, 21.103], [3.062, 7.768, 22.773], [5.577, 0.77, 22.973], [4.461, 2.517, 23.264], [1.198, 3.924, 19.968], [3.177, 0.616, 20.51], [4.246, 9.481, 21.178], [5.918, 9.514, 24.779], [1.613, 9.445, 15.314], [5.588, 7.767, 22.961], [6.388, 4.481, 19.919], [7.056, 0.768, 24.356], [6.964, 2.18, 20.301], [4.472, 9.517, 23.257], [0.068, 2.496, 19.018], [3.099, 2.518, 24.746], [3.181, 7.799, 20.635], [8.3, 4.256, 22.768], [5.355, 2.691, 19.117], [0.666, 6.019, 24.781], [9.698, 9.608, 21.098], [3.107, 9.518, 24.729], [3.938, 2.57, 21.088], [0.329, 0.77, 22.974], [3.048, 0.779, 22.778], [5.42, 6.035, 19.079], [0.557, 2.832, 17.225], [1.804, 4.263, 24.364], [8.35, 2.517, 24.736], [-2.156, 1.326, 16.177], [0.34, 7.766, 22.964], [1.879, 8.278, 17.224], [8.313, 7.768, 22.764], [8.167, 0.664, 20.675], [0.236, 5.829, 19.455], [1.367, 1.081, 19.674], [0.665, 9.513, 24.78], [4.366, 6.034, 21.095], [9.923, 7.805, 19.248], [2.503, 5.203, 15.625], [0.464, 9.954, 17.136], [6.156, 8.834, 11.015], [9.575, 0.136, 13.088], [8.02, 7.448, 14.388], [9.761, 0.857, 10.893], [0.327, 10.161, 8.586], [6.185, 2.889, 17.396], [7.138, 9.871, 16.651], [1.156, 5.853, 17.746], [5.01, 9.213, 11.588], [1.026, 9.25, 10.595], [5.073, 4.122, 14.531], [9.673, 0.49, 11.989], [3.735, 7.823, 15.386], [4.338, 0.984, 19.031], [6.483, 4.382, 16.001], [0.659, 9.696, 9.592], [9.075, 7.242, 14.806], [0.559, 4.552, 16.07], [4.002, 4.297, 18.996], [1.332, 9.208, 16.577], [7.737, 0.353, 16.421]]}, "notes_on_the_results": {"known_limit": "Where our DFT code holds a lanthanide's 4f shell in the core, it uses pslibrary's PAW files with an added f projector. That projector was set by agreement with VASP, so a repeat in VASP isn't wholly independent. "}, "run_times": ["melt and quench of 2 cells with the learned potential PET-MAD, 64 runs (167 atoms): 2,157 to 5,094 s each on 4 vCPUs (AMD EPYC, Intel Xeon).", "r²SCAN relaxation in our DFT code, 122 runs (167 atoms): 182 to 1,385 s each on 16 vCPUs (AMD EPYC, Intel Xeon).", "HSE06 single point in our DFT code, 4 runs (167 atoms): 470 to 719 s each on 16 vCPUs (AMD EPYC).", "r²SCAN relaxation in our DFT code (167 atoms): 643 s on 16 vCPUs (AMD EPYC)."]}